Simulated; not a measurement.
{"formula": "GaVO3", "space_group": "Pnma", "property": "effective masses", "method": {"name": "r²SCAN+U without spin–orbit coupling or phonons, as the bare bands' conductivity masses, averaged over each edge's carriers at 300 K", "program": "The DFT code and BoltzTraP2 26.3.1"}, "notes": ["A carrier's mass is the harmonic mean over directions.", "The distance to the next band is the least at one k-point, among the states within 0.1 eV of the edge.", "A density-of-states mass is that of one band with both spins which would hold as many carriers.", "The moments are held in their order, which a real crystal may have lost at 300 K. Another order, even of nearly the same energy, can halve or double a heavy mass.", "These masses can depend strongly on the U, and with the same U two codes differed by a quarter in one of our tests. Real carriers in such a crystal may hop as small polarons, which are left out.", "Coordinates of k are in the reciprocal axes of the conventional cell.", "The remaining notes are on the crystal's structure and ground state.", "In our tests on oxides, the gap in r²SCAN with a U missed measured ones by 0.5 eV on average, and was about as often too wide as too narrow.", "r²SCAN+U can choose the wrong magnetic order, or give one to a crystal that really has none."], "caution": "Some of these results are doubtful; see the notes after them.", "structure": {"cell": {"a": 5.067, "b": 7.767, "c": 5.053}, "sites": [["Ga", "4c", 0.0117, 0.25, 0.4839], ["V", "4a", 0, 0, 0], ["O", "4c", 0.3758, 0.25, 0.3719], ["O", "8d", 0.1701, 0.5742, 0.3421]], "relaxed_in": "r²SCAN+U (U = 1 eV on V)", "starting_structure": "a calculated one from the Alexandria database"}, "values": {"electron_mass_mₑ": 2.0, "electron_masses_by_direction_mₑ": {"along b": 1.4, "along c": 1.6, "along a": 7.4}, "electron_density_of_states_mass_mₑ": 1.5, "effective_density_of_conduction_states_at_300_K_per_cm3": 4.5e+19, "conduction_bottom_at": "Γ", "distance_to_the_next_conduction_band_of_its_spin_eV": 0.17, "distance_to_the_conduction_bottom_of_the_other_spin_eV": 0.78, "hole_mass_mₑ": 4.4, "hole_masses_by_direction_mₑ": {"along c": 2.9, "along a": 3.6, "along b": 16}, "hole_density_of_states_mass_mₑ": 4.3, "effective_density_of_valence_states_at_300_K_per_cm3": 2.3e+20, "valence_top_at": "near k = (0, 0, 0.38)", "distance_to_the_next_valence_band_of_its_spin_eV": 0.0, "distance_to_the_valence_top_of_the_other_spin_eV": 1.66}, "ground_state": {"method": "r²SCAN+U", "program": "dft", "energy_above_hull_meV_per_atom": 109, "magnetic_order": "ferromagnetic"}, "notes_on_the_results": {"notes": ["The gap of these bands, 1.13 eV, is well under HSE06's, 2.61, but HSE06 can overstate the gaps of such compounds, so either may be the nearer.", "The remaining notes are on the crystal's structure and ground state.", "The crystal lies 109 meV per atom above another structure of this formula, one from our own calculations in space group C2/c."], "on_the_method": {"known_error": "We have no test on magnets or on bands as narrow as its holes', whose masses depend strongly on the functional and the U, and whose real carriers often hop as small polarons."}}, "run_times": {"this_property": ["r²SCAN+U single point with band energies, 7 runs (20 atoms, 192 k-points, spin-polarised): from 11 s (bands at 1 k-point) to 40 s (bands at 320 k-points) on 16 vCPUs (AMD EPYC), summing to 3.0 min.", "BoltzTraP2, band interpolation and Boltzmann transport (20 atoms, 12 bands, 536 irreducible k-points): 34 s on 4 vCPUs (AMD EPYC).", "Together these used 50 vCPU-minutes."]}}